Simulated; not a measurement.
{"material": "amorphous Zr₇₉Ba₂₁ oxide", "nominal_atomic_percent": {"Ba": 7.53, "O": 64.16, "Zr": 28.32}, "how_its_cells_were_made": "The learned potential PET-MAD-S 1.6 cooled 6 melts of about 99 atoms (starting temperature 3900 to 4200 K) at 85 to 93 K/ps, with its pressure corrected to DFT's, to 45% of their starting temperature, and then to 300 K in a few ps. VASP, in r²SCAN+rVV10 without spin, then relaxed each glass's atoms and volume at 0 K. Springs kept the hot anions from pairing. So fast a quench leaves more disorder than a real glass has, and the composition may really crystallise or unmix.", "cell": "Number 4 of 6. One cell's values scatter about the glass's.", "atoms_in_the_cell": {"Ba": 8, "O": 64, "Zr": 28}, "structure": {"method": "A learned potential's quench, last relaxed in r²SCAN+rVV10 by our DFT code.", "cubic_cell_side_angstrom": 11.309, "positions_angstrom": {"Ba": [[6.34, 7.51, 6.1], [5.08, 9.88, 9.32], [10.21, 6.97, 1.25], [6.05, 0.21, 3.62], [6.23, 6.04, 10.64], [2.73, 9.03, 4.45], [7.18, 3.53, 6.9], [5.46, 2.19, 10.32]], "O": [[2.58, 8.83, 9.76], [10.75, 1.88, 9.0], [3.72, 7.7, 2.31], [9.56, 7.49, 3.79], [3.3, 6.3, 0.19], [9.12, 6.81, 6.61], [9.1, 0.3, 3.11], [10.19, 9.73, 1.84], [1.04, 11.17, 0.19], [8.21, 8.44, 11.3], [9.66, 0.94, 0.52], [9.89, 10.23, 10.42], [6.76, 3.84, 1.0], [5.25, 8.33, 0.17], [10.87, 10.21, 4.88], [10.98, 4.98, 3.71], [9.37, 10.57, 7.85], [7.52, 10.77, 10.22], [1.07, 2.0, 1.44], [3.67, 10.27, 1.29], [1.07, 3.26, 10.36], [10.77, 8.2, 9.01], [4.59, 4.87, 2.8], [1.82, 2.42, 7.82], [7.11, 9.13, 8.03], [5.52, 5.42, 7.89], [1.25, 5.16, 1.14], [4.73, 2.66, 7.53], [0.8, 10.82, 8.77], [0.08, 5.36, 6.55], [6.76, 6.46, 2.12], [5.35, 11.16, 6.71], [8.28, 3.1, 3.1], [3.9, 8.24, 7.08], [1.11, 8.27, 0.56], [4.11, 1.85, 2.51], [3.22, 1.56, 5.01], [7.89, 9.75, 5.28], [5.87, 3.25, 4.42], [10.0, 3.86, 0.95], [9.8, 4.22, 8.32], [7.69, 1.17, 5.5], [8.52, 6.73, 9.24], [5.33, 8.85, 4.0], [3.16, 1.56, 10.98], [1.97, 6.62, 3.9], [7.58, 5.44, 4.62], [1.01, 3.08, 5.42], [0.93, 8.53, 6.7], [3.37, 0.38, 8.79], [3.31, 4.6, 5.73], [7.05, 0.83, 1.18], [1.84, 11.14, 6.27], [3.71, 4.16, 9.81], [7.57, 1.23, 8.22], [2.28, 5.91, 8.44], [11.02, 1.92, 3.45], [8.46, 2.67, 10.34], [1.55, 11.3, 3.1], [11.21, 5.57, 10.06], [9.52, 3.57, 5.69], [7.46, 9.51, 2.41], [2.16, 4.03, 3.27], [10.74, 1.19, 6.15]], "Zr": [[1.67, 1.33, 9.56], [10.38, 3.64, 10.21], [2.0, 5.11, 10.42], [11.29, 10.32, 6.92], [2.3, 7.89, 7.98], [9.22, 1.91, 4.52], [2.8, 0.78, 1.44], [1.41, 5.06, 5.05], [11.11, 3.03, 7.07], [3.18, 8.46, 0.49], [11.05, 0.33, 1.96], [8.65, 8.82, 9.37], [3.96, 3.22, 4.04], [0.49, 9.56, 10.4], [3.71, 1.0, 6.97], [7.43, 10.93, 6.88], [9.02, 0.75, 9.5], [5.87, 8.21, 2.22], [8.35, 10.41, 0.8], [6.66, 4.57, 2.99], [8.23, 2.44, 1.14], [3.86, 4.49, 7.79], [9.27, 9.51, 3.86], [10.2, 6.29, 8.25], [2.9, 5.83, 2.25], [9.5, 5.8, 4.96], [0.32, 3.67, 2.22], [1.18, 1.1, 4.83]]}}, "density": {"method": "The volume that VASP's r²SCAN+rVV10 gave after the learned potential's quench.", "known_error": "It was 4% from the measured density (root mean square) in 45 oxide glasses and dense films.", "g_per_cm3": 5.37}, "thermal_conductivity": {"method": "Calculated by the harmonic theory of Allen and Feldman, in r²SCAN+rVV10 without spin, by our plane-wave PAW DFT code. That relaxed the cell's atoms again at its volume, to 0.003 eV/Å, and found its force constants by perturbation theory, at 500 eV and Γ. They were interpolated to 4×4×4 wavevectors, with the long-ranged forces of the Born charges. A mode's diffusivity sums its couplings to the others by the heat flux, and we gave that sum's delta function a Gaussian's standard deviation of 1 meV, which is four spacings of the lower half of the modes. The modes have Bose–Einstein statistics, and the structure is frozen at every temperature. Anharmonicity, the long free paths of sound waves, any electrons' heat and a film's interfaces are left out.", "known_error": "It usually reads low, and it failed its check on films. For about 55 bulk oxide glasses at room temperature, it gave a median 0.8 of the measured value, and 0.65 to 1.1 for eight in ten. About a quarter of those were measured as diffusivities, which we multiplied by our own heat capacities. For 19 oxide and nitride films the median was 0.8 too, but that range was 0.5 to 1.6, and it predicted the changes between one laboratory's films no better than assuming none. In–Zn and In–Ga–Zn oxides read 0.45 to 0.75, and no oxide of Hf or Zr could be checked. Other temperatures are nearly unchecked, and the cold values can be much lower still, as Si₃N₄'s was at 100 K.", "at_300_k_w_per_m_k": 0.735, "along_x_y_and_z_at_300_k_w_per_m_k": [0.659, 0.746, 0.8], "by_temperature_w_per_m_k": {"100 K": 0.377, "150 K": 0.52, "200 K": 0.62, "250 K": 0.688, "300 K": 0.735, "400 K": 0.792, "500 K": 0.822, "600 K": 0.841}}, "dielectric_response": {"method": "Perturbation theory in r²SCAN+rVV10 by our DFT code, on a shifted 2×2×2 mesh, with the ions' part from the harmonic modes at Γ. One soft mode can dominate that part in a cell.", "known_error": "These weren't themselves checked against measurements. In 356 oxide cells both constants were a median 2% above those of a method in VASP, whose static constant erred by about 25% against measured oxides. That one was 1.6 to 1.8 times too high for five of nine films with much La or Zr, and only 0.4 to 0.6 of the four highest measured constants, those of Nb₂O₅, SrTa₂O₆, LaLuO₃ and a bismuth borate.", "electronic_dielectric_constant": 4.2, "static_dielectric_constant": 20.3, "mean_born_charges_e": {"Ba": 2.86, "O": -2.51, "Zr": 4.91}}, "run_times": ["r²SCAN+rVV10 relaxation, perturbation theory with a field and Allen–Feldman sums in our DFT code (100 atoms): 616 s on 16 vCPUs (AMD EPYC)."]}